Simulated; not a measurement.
{"formula": "La3SbN2", "space_group": "Pmmn", "property": "electric field gradients and quadrupole couplings", "method": {"name": "r²SCAN", "program": "dft", "known_error": "In our tests on 74 crystals, 83 quadrupole couplings of various elements lay typically 10% from the measured ones, and within 25% four times in five, though small ones can be far off."}, "notes": ["The gradients are for atoms at rest. Vzz is the tensor's principal value of largest size. A coupling is the size of eQVzz/h, for the isotope's tabulated quadrupole moment Q (Stone, IAEA, INDC(NDS)-0833, 2021). A site's number counts its element's sites in the structure's order.", "Spin–orbit coupling is left out, which can move the gradients at and beside Sb. In our tests it moved some heavy elements' by next to nothing, and Bi's in Bi₂Se₃ by over half."], "caution": "Some of these results are doubtful; see the notes after them.", "structure": {"origin_choice": 2, "cell": {"a": 4.385, "b": 12.608, "c": 5.341}, "sites": [["La", "2a", 0.25, 0.25, 0.2226], ["La", "4e", 0.25, 0.0258, 0.7498], ["Sb", "2b", 0.25, 0.75, 0.3077], ["N", "4e", 0.25, 0.0588, 0.1826]], "relaxed_in": "r²SCAN", "starting_structure": "a calculated one from the Alexandria database"}, "values": {"sites": {"La1": {"Vzz_1e21_V_per_m2": -35.4, "asymmetry": 0.07, "isotope": "139La", "quadrupole_coupling_size_MHz": 177, "highest_NQR_line_MHz": 37.8}, "La2": {"Vzz_1e21_V_per_m2": 13.3, "asymmetry": 0.82, "isotope": "139La", "quadrupole_coupling_size_MHz": 66.1, "highest_NQR_line_MHz": 13.2}, "Sb": {"Vzz_1e21_V_per_m2": -4.75, "asymmetry": 0.45, "Vzz_axis": "along a", "isotope": "121Sb", "quadrupole_coupling_size_MHz": 62.3, "highest_NQR_line_MHz": 18.0}, "N": {"Vzz_1e21_V_per_m2": -0.91, "asymmetry": 0.71, "isotope": "14N", "quadrupole_coupling_size_MHz": 0.451, "highest_NQR_line_MHz": 0.419}}}, "ground_state": {"method": "r²SCAN", "program": "dft", "energy_above_hull_meV_per_atom": 13, "magnetic_order": "none"}, "notes_on_the_results": {"notes": ["By Löwdin's projections, Sb's p orbital along the axis of Vzz holds 1.33 electrons, and the two across it 1.32 each on average. These counts move charge from anions to cations, so they compare only between sites with like neighbours, and to about 0.03 electron. In our tests an imbalance of under 0.2 electron followed the gradient poorly.", "Where the asymmetry is near 1, Vzz's sign and axis say little.", "The remaining notes are on the crystal's structure and ground state.", "In r²SCAN, a gap as narrow as this crystal's is often half the real one, or less."]}, "run_times": {"this_property": ["r²SCAN single point with electric field gradients (12 atoms, 120 k-points): 18 s on 4 vCPUs (AMD EPYC).", "r²SCAN single point (12 atoms, 120 k-points): 24 s on 4 vCPUs (AMD EPYC).", "Together these used 2.8 vCPU-minutes."]}}